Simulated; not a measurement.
{"formula": "Sr2SnSe4", "space_group": "P2_1/m", "property": "electric field gradients and quadrupole couplings", "method": {"name": "r²SCAN+rVV10", "program": "dft", "known_error": "In our tests on 74 crystals, 83 quadrupole couplings of various elements lay typically 10% from the measured ones, and within 25% four times in five, though small ones can be far off."}, "notes": ["The gradients are for atoms at rest. Vzz is the tensor's principal value of largest size. A coupling is the size of eQVzz/h, for the isotope's tabulated quadrupole moment Q (Stone, IAEA, INDC(NDS)-0833, 2021). A site's number counts its element's sites in the structure's order.", "Spin–orbit coupling is left out, which can move the gradients at and beside Sn. In our tests it moved some heavy elements' by next to nothing, and Bi's in Bi₂Se₃ by over half.", "The remaining notes are on the crystal's structure and ground state.", "The gap in r²SCAN+rVV10 is typically 20 to 30% too narrow, by our tests."], "caution": "Some of these results are doubtful; see the notes after them.", "structure": {"cell": {"a": 7.216, "b": 7.162, "c": 8.464, "beta": 107.38}, "sites": [["Sr", "2e", 0.2281, 0.25, 0.0598], ["Sr", "2e", 0.2386, 0.25, 0.5574], ["Sn", "2e", 0.761, 0.25, 0.1914], ["Se", "2e", 0.567, 0.25, 0.8926], ["Se", "2e", 0.5715, 0.25, 0.3945], ["Se", "4f", 0.0048, 0.5129, 0.2543]], "relaxed_in": "r²SCAN+rVV10", "starting_structure": "a calculated one from the Alexandria database"}, "values": {"sites": {"Sr1": {"Vzz_1e21_V_per_m2": -3.95, "asymmetry": 0.87, "Vzz_axis": "at 35° to its shortest bond (to Se)", "isotope": "87Sr", "quadrupole_coupling_size_MHz": 29.2, "highest_NQR_line_MHz": 4.55}, "Sr2": {"Vzz_1e21_V_per_m2": -2.94, "asymmetry": 0.12, "Vzz_axis": "at 39° to its shortest bond (to Se)", "isotope": "87Sr", "quadrupole_coupling_size_MHz": 21.7, "highest_NQR_line_MHz": 3.61}, "Sn": {"Vzz_1e21_V_per_m2": -2.54, "asymmetry": 0.23}, "Se1": {"Vzz_1e21_V_per_m2": 31.5, "asymmetry": 0.0}, "Se2": {"Vzz_1e21_V_per_m2": 31.5, "asymmetry": 0.07}, "Se3": {"Vzz_1e21_V_per_m2": 28.4, "asymmetry": 0.07}}}, "ground_state": {"method": "r²SCAN+rVV10", "program": "dft", "energy_above_hull_meV_per_atom": 51, "magnetic_order": "none"}, "notes_on_the_results": {"notes": ["Where the asymmetry is near 1, Vzz's sign and axis say little.", "The remaining notes are on the crystal's structure and ground state.", "Another structure of this formula, one built by analogy with a form of Sr₂GeSe₄, in space group Ama2, lies 38 meV per atom below the crystal."]}, "run_times": {"this_property": ["r²SCAN+rVV10 single point with electric field gradients (14 atoms, 96 k-points): 16 s on 16 vCPUs (AMD EPYC)."]}}